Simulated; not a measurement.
{"formula": "Ti3FeCo2", "space_group": "P4/mmm", "property": "plasma frequency and Fermi velocity", "method": {"name": "r²SCAN", "program": "The DFT code and BoltzTraP2 26.3.1", "known_error": "In our tests on 28 metals, its plasma frequencies missed the measured ones by 13% in the median and were mostly too high, most of all in the magnets Fe and FeSn, at 1.7 and 2.6 times the measured."}, "notes": ["BoltzTraP2 interpolated the bands from 576 irreducible k-points. The sums over the Fermi surface are at 300 K, without spin–orbit coupling. The plasma frequency is Drude's, unscreened. All electrons are taken to have one mean free path λ, which isn't calculated. Correlations that make electrons heavier are left out.", "These are the figures of the magnetic order that is given, and can change much with that order.", "The remaining notes are on the crystal's structure and ground state.", "r²SCAN puts the magnetic metals Cr, Fe and Co too low in energy beside many of their compounds, so one that has been made can seem unstable, most of all where that element is among its competing phases.", "r²SCAN can give a metal moments that are too large, or that the real one lacks, and can choose the wrong order."], "structure": {"cell": {"a": 2.983, "c": 8.969}, "sites": [["Ti", "1a", 0, 0, 0], ["Ti", "2g", 0, 0, 0.3365], ["Fe", "1d", 0.5, 0.5, 0.5], ["Co", "2h", 0.5, 0.5, 0.1651]], "relaxed_in": "r²SCAN", "starting_structure": "a calculated one from the Alexandria database"}, "values": {"plasma_frequency_eV": 4.35, "rms_fermi_velocity_1e5_m_per_s": 4.46, "resistivity_times_mean_free_path_1e-16_ohm_m2": 12.1, "lowest_plasma_frequency_eV": 4.22, "highest_plasma_frequency_eV": 4.41, "resistivity_times_mean_free_path_along_best_axis_1e-16_ohm_m2": 11.6, "resistivity_times_mean_free_path_along_worst_axis_1e-16_ohm_m2": 13.1, "spin_polarisation_of_current_percent": 60}, "ground_state": {"method": "r²SCAN", "program": "dft", "energy_above_hull_meV_per_atom": 2, "magnetic_order": "ferrimagnetic"}, "notes_on_the_results": {"notes": ["The plasma frequency is 4.41 eV in the ab plane and 4.22 along c, with a root mean square of 4.35.", "The resistivity times λ is 11.6 × 10⁻¹⁶ Ω m² in the ab plane and 13.1 along c, with a harmonic mean of 12.1.", "The mean plasma frequency is 3.89 eV for the majority spin and 1.95 eV for the minority spin, which add in squares. In these sums the two spins have 0.39 and 0.09 states per eV and atom, with root-mean-square velocities of 4.43 and 4.56 × 10⁵ m/s. With one relaxation time, the current's spin polarisation is 60%, in favour of the majority spin."]}, "run_times": {"this_property": ["r²SCAN single point with band energies (6 atoms, 1,152 k-points, bands at 105 k-points, spin-polarised): 43 s on 4 vCPUs (AMD EPYC).", "r²SCAN single point with band energies, 4 runs (6 atoms, 1,152 k-points, spin-polarised): from 13 s (bands at 234 k-points) to 19 s (bands at 320 k-points) on 16 vCPUs (AMD EPYC), summing to 69 s.", "BoltzTraP2, band interpolation and Boltzmann transport, 3 runs (6 atoms, 11 bands): from 9 s (105 irreducible k-points) to 10 s (576 irreducible k-points) on 4 vCPUs (Intel Xeon), summing to 29 s.", "Together these used 23 vCPU-minutes."]}}